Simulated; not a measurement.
{"formula": "AgCuPO4", "space_group": "Pbca", "property": "magnetic ground state among collinear orders", "method": {"name": "r²SCAN+U (U = 3 eV on Cu)", "program": "dft", "known_error": "It can choose the wrong order, or give one to a crystal that really has none, and on three antiferromagnets of divalent Cu in our tests, r²SCAN with a U made the strongest coupling 1.3 to 1.9 times the measured one. Its competing phases and elements may have used any of our builds. Put on one zero, their energies agreed within 0.13 meV per atom in nine of ten, but about one magnetic run in fifty ended in another state."}, "notes": ["The moments are spins alone, and a site's is that within a sphere whose radius is about 0.4 of its atom's shortest bond.", "A label such as O1 counts that element's sites, in the structure's order.", "In our tests on ten oxides and oxychlorides of divalent Cu, the gap in r²SCAN with a U missed measured ones by 0.4 eV on average, and was from 1.0 too narrow to 0.4 too wide.", "Where Cu is beyond divalent, the gap and the moments can be false: r²SCAN with a U gave both to LaCuO₃, whose films are paramagnetic metals (Wang et al., arXiv:2504.07369, 2025)."], "caution": "Some of these results are doubtful; see the notes after them.", "values": {"magnetic_order": "antiferromagnetic", "kind_of_order_is_decided_in_this_method": true, "net_moment_μB_per_formula_unit": 0.0, "site_moments_μB": {"Cu": [0.73, -0.73], "O1": [0.05, -0.05], "O4": [0.03, -0.03]}, "list_of_orders": [{"order": "the ground state's order (spins opposed in all of the Cu–Cu pairs at 3.09 Å, all at 3.11 Å and none at 7.67 Å)", "energy_meV_per_magnetic_atom": -5.2}, {"order": "spins opposed in all of the Cu–Cu pairs at 3.09 Å, all at 3.11 Å and all at 7.67 Å", "energy_meV_per_magnetic_atom": -5.1}, {"order": "spins opposed in all of the Cu–Cu pairs at 3.09 Å, half at 3.11 Å and half at 7.67 Å", "energy_meV_per_magnetic_atom": -4.0}, {"order": "spins opposed in 3/4 of the Cu–Cu pairs at 3.09 Å, 3/4 at 3.11 Å and 1/4 at 7.67 Å", "energy_meV_per_magnetic_atom": -3.8}, {"order": "parallel spins", "energy_meV_per_magnetic_atom": 0}]}, "structure": {"cell": {"a": 5.631, "b": 7.573, "c": 15.844}, "sites": [["Ag", "8c", 0.1381, 0.1749, 0.217], ["Cu", "8c", 0.111, 0.6791, 0.5247], ["P", "8c", 0.0973, 0.5213, 0.8894], ["O", "8c", 0.0405, 0.655, 0.1126], ["O", "8c", 0.0517, 0.1654, 0.5645], ["O", "8c", 0.142, 0.5804, 0.7987], ["O", "8c", 0.166, 0.501, 0.4387]], "relaxed_in": "r²SCAN+U (U = 3 eV on Cu)", "starting_structure": "a measured one from the Crystallography Open Database"}, "ground_state": {"method": "r²SCAN+U", "program": "dft", "energy_above_hull_meV_per_atom": 5}, "notes_on_the_results": {"notes": ["By their coarse meshes of k-points, the list's energies can be several meV off.", "Spins are opposed in all of the Cu–Cu pairs at 3.09 Å and in all at 3.11 Å. The spins form alternating (010) layers, 1.1 to 2.7 Å apart.", "This is the lowest state found from 30 collinear starts. The list's distances and energies, per Cu, are from rougher runs with fewer k-points, on the structure relaxed from parallel spins. With the full k-points, and relaxed only where that promised a gain, this state lies 5.2 meV per Cu below parallel spins. Relaxing this order promised next to no gain, so its structure is the one to which the parallel start relaxed. The list leaves out further states, from −3.8 up.", "The electrons with a U may settle in several states, and this is the lowest that a search found in this cell."]}}